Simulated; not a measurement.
{"formula": "Li5Br4Cl", "space_group": "P3m1", "property": "refractive index and optical absorption", "method": {"name": "r²SCAN by independent particles, moved to HSE06's gap, without excitons, local fields, phonons or spin–orbit coupling", "program": "dft", "known_error": "In our tests on 54 crystals with direct gaps over 1.2 eV, it missed the refractive index measured below the gap by 3% on average, while Abbe numbers were about a quarter too high, and absorption near the edge was often only half the measured."}, "notes": ["The onsets rest on HSE06's gap, which is too narrow in such halides, and leave out excitons, which lower a real edge and so take back part of that error. In our tests on five, that gap lay from 1.5 eV under the measured edge of absorption to 0.3 above it.", "The remaining notes are on the crystal's structure and ground state.", "The gap of a halide in r²SCAN is typically 25 to 35% too narrow, by our tests."], "caution": "Some of these results are doubtful; see the notes after them.", "structure": {"cell": {"a": 4.107, "c": 32.993}, "sites": [["Li", "1a", 0, 0, 0], ["Li", "1a", 0, 0, 0.1928], ["Li", "1a", 0, 0, 0.3854], ["Li", "1a", 0, 0, 0.5902], ["Li", "1a", 0, 0, 0.795], ["Li", "1b", "1/3", "2/3", 0.0901], ["Li", "1b", "1/3", "2/3", 0.2829], ["Li", "1b", "1/3", "2/3", 0.4878], ["Li", "1b", "1/3", "2/3", 0.6926], ["Li", "1b", "1/3", "2/3", 0.8974], ["Br", "1a", 0, 0, 0.1156], ["Br", "1a", 0, 0, 0.3084], ["Br", "1a", 0, 0, 0.5132], ["Br", "1a", 0, 0, 0.718], ["Br", "1a", 0, 0, 0.9228], ["Br", "1b", "1/3", "2/3", 0.4108], ["Br", "1b", "1/3", "2/3", 0.6156], ["Br", "1b", "1/3", "2/3", 0.8204], ["Cl", "1b", "1/3", "2/3", 0.0189], ["Cl", "1b", "1/3", "2/3", 0.2117]], "relaxed_in": "r²SCAN", "starting_structure": "a calculated one from the Alexandria database"}, "values": {"refractive_index_at_long_wavelengths": 1.65, "electronic_permittivity": 2.71, "refractive_index_at_589_nm": 1.67, "birefringence_at_long_wavelengths": 0.005, "birefringence_at_589_nm": 0.006, "abbe_number": 42, "onset_of_direct_absorption_at_1_per_μm_eV": 6.27, "onset_above_band_gap_eV": 0.17, "onset_of_direct_absorption_at_10_per_μm_eV": 6.99, "direct_absorption_at_589_nm_per_μm": 0, "efficiency_of_an_ideal_solar_cell_0.5_μm_thick_by_direct_absorption_percent": 0.0}, "ground_state": {"method": "r²SCAN", "program": "dft", "energy_above_hull_meV_per_atom": 5, "magnetic_order": "none"}, "notes_on_the_results": {"notes": ["Every transition is moved up by 0.54 eV, which makes the least direct gap 6.10 eV, as in HSE06. That is also its band gap.", "The transition across r²SCAN's least direct gap, at Γ, is weak: its Kane energy 2|p|²/m is 0.72 eV, as a mean over polarisations (1.1 across c and 0.00 along c). That is summed over the 2 transitions within about 0.03 eV of the lowest. The first transition at that point whose mean Kane energy is 1 eV or more lies 0.15 eV higher.", "The polarisations' onsets lie close together: their spread, from where one reaches 1 per μm to where all do, is 0.04 eV.", "Up to 13 eV, the mean ε₂, smoothed by 0.1 eV, has peaks of 4.7 at 8.9 eV and 5.6 at 10.8 eV.", "Spin–orbit coupling, which is left out, narrows the least direct gap by 0.18 eV, and may move the onsets by as much."]}, "run_times": {"this_property": ["HSE06 single point with band energies (20 atoms, 25 k-points, bands at 5 k-points): 65 s on 16 vCPUs (Intel Xeon).", "r²SCAN single point with independent-particle optics (20 atoms, 49 k-points, 146 bands, k·p interpolation between the k-points): 63 s on 4 vCPUs (Intel Xeon).", "r²SCAN single point with independent-particle optics (20 atoms, 49 k-points, 1 k-point for the optics, 57 empty bands): 34 s on 4 vCPUs (Intel Xeon).", "Together these used 24 vCPU-minutes."]}}